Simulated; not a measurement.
{"formula": "SrNb2V2O11", "space_group": "Cm", "property": "second-order optical susceptibility", "method": {"name": "r²SCAN perturbation theory to third order, for the electrons at low frequency with the ions held", "program": "The DFT code, with our own scripts for the figures over directions", "known_error": "In our tests on 17 crystals with gaps over 1.5 eV in r²SCAN, a main entry was typically 15% from the one measured with infrared light and at worst 3 times it, in NaNO₂, and small entries were far rougher."}, "notes": ["The response has local fields but no excitons, and keeps r²SCAN's own gap, which is about 2.7 eV on its k-mesh, though a mesh can miss the band edges.", "d is half of χ⁽²⁾, in Voigt's notation with x along a, y along b and z normal to both. Symmetry, and Kleinman's at low frequency, gives the entries that aren't listed, and all change sign in the inverted crystal.", "A powder's d is Kurtz and Perry's root mean square over orientations, which ignores phase matching. The largest d is a size, without its sign.", "Miller's ratio is the powder's d over the cube of the mean linear susceptibility.", "The remaining notes are on the crystal's structure and ground state.", "In our tests on thirteen oxides of pentavalent V, the gap in r²SCAN was from 13% narrower than the measured one to 30% wider, and more often wider."], "caution": "Some of these results are doubtful; see the notes after them.", "values": {"powder_d_pm_per_V": 2.01, "largest_d_with_pump_and_harmonic_polarised_alike_pm_per_V": 3.75, "light_polarised_for_that_d": "at θ = 84° from z and φ = 0° from x", "d_pm_per_V": {"d11": 3.62, "d13": -1.57, "d12": 1.08, "d32": -0.97, "d31": 0.75, "d33": -0.22}, "refractive_indices_for_light_polarised": {"at θ = 1° from z and φ = 180° from x": 2.014, "at θ = 89° from z and φ = 0° from x": 2.182, "along b": 2.189}, "miller_ratio_pm_per_V": 0.045}, "structure": {"cell": {"a": 9.526, "b": 5.552, "c": 9.504, "beta": 109.22}, "sites": [["Sr", "2a", 0, 0, 0], ["Nb", "2a", 0.0863, 0, 0.3896], ["Nb", "2a", 0.8271, 0, 0.6116], ["V", "2a", 0.3659, 0, 0.185], ["V", "2a", 0.5735, 0, 0.8157], ["O", "2a", 0.2326, 0, 0.2714], ["O", "2a", 0.2718, 0, 1.0063], ["O", "2a", 0.5986, 0, -0.0057], ["O", "2a", 0.7466, 0, 0.7896], ["O", "2a", 0.9269, 0, 0.4687], ["O", "4b", 0.192, 0.2505, 0.5164], ["O", "4b", 0.4745, 0.2593, 0.2262], ["O", "4b", 0.4743, 0.2592, 0.7445]], "relaxed_in": "r²SCAN", "starting_structure": "a calculated one from the Open Quantum Materials Database"}, "ground_state": {"method": "r²SCAN", "program": "dft", "energy_above_hull_meV_per_atom": 0, "magnetic_order": "none"}, "notes_on_the_results": {"notes": ["A vibration at Γ is imaginary, at 41i cm⁻¹, so in r²SCAN the crystal would distort, unless zero-point motion or heat holds it. The values are for the structure as it stands."]}, "run_times": {"this_property": ["r²SCAN DFPT Raman tensors and χ⁽²⁾ with their ground state (16 atoms, 48 k-points, further k-points of its own for the field's response): 1.8 min on 16 vCPUs (AMD EPYC)."]}}